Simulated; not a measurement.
{"formula": "YNiPt", "space_group": "P-62m", "property": "electric field gradients and quadrupole couplings", "method": {"name": "r²SCAN", "program": "our DFT code", "known_error": "These runs use's own PAW data, which differ from the ground state's."}, "notes": ["The gradients are for atoms at rest. Vzz is the tensor's principal value of largest size. A coupling is the size of eQVzz/h, for the isotope's tabulated quadrupole moment Q (Stone, IAEA, INDC(NDS)-0833, 2021). A site's number counts its element's sites in the structure's order.", "Spin–orbit coupling is left out, which can move the gradients at and beside Pt. In our tests it moved some heavy elements' by next to nothing, and Bi's in Bi₂Se₃ by over half.", "We haven't compared a gradient at Pt with measurement, so the known error doesn't cover it."], "caution": "Some of these results are doubtful; see the notes after them.", "values": {"sites": {"Y": {"Vzz_1e21_V_per_m2": 5.13, "asymmetry": 0.72}, "Ni1": {"Vzz_1e21_V_per_m2": -1.75, "asymmetry": 0.0, "isotope": "61Ni", "quadrupole_coupling_size_MHz": 6.86, "highest_NQR_line_MHz": 3.43}, "Ni2": {"Vzz_1e21_V_per_m2": 8.26, "asymmetry": 0.0, "isotope": "61Ni", "quadrupole_coupling_size_MHz": 32.3, "highest_NQR_line_MHz": 16.2}, "Pt": {"Vzz_1e21_V_per_m2": -18.4, "asymmetry": 0.35, "Vzz_axis": "at right angles to c"}}}, "structure": {"cell": {"a": 6.829, "c": 3.886}, "sites": [["Y", "3f", 0.3973, 0, 0], ["Ni", "1a", 0, 0, 0], ["Ni", "2d", "1/3", "2/3", 0.5], ["Pt", "3g", 0.7543, 0, 0.5]], "relaxed_in": "r²SCAN", "starting_structure": "a calculated one from the Open Quantum Materials Database"}, "ground_state": {"method": "r²SCAN", "program": "our DFT code", "energy_above_hull_meV_per_atom": 103, "magnetic_order": "none"}, "notes_on_the_results": {"notes": ["By Löwdin's projections in our DFT code, Pt's d orbitals hold 9.06 electrons, and dxy + dx²−y² − (dxz + dyz)/2 − dz² is +0.04, with z along the axis of Vzz. These counts move charge from anions to cations, so they compare only between sites with like neighbours, and to about 0.03 electron. A positive imbalance makes Vzz more positive, but uneven p orbitals, which aren't counted, often outweigh it.", "The gradient at Pt is what is left of large parts that cancel.", "The gradient at Ni1 and Ni2 is less sure than the known error says. In our repeats of gradients over 0.3 × 10²¹ V/m² that passed our other checks, our DFT code's and VASP's sizes differed by over a quarter at 17 of 48 sites of Ni, against 4% of the sites of most other elements.", "At Y, Ni1 and Ni2, a coarser mesh of k-points may change the gradient by up to a quarter, or by 0.04 × 10²¹ V/m² where it is small."]}, "run_times": {"this_property": ["Our DFT code, r²SCAN single point with electric field gradients (9 atoms, 3,024 k-points): 2.4 min on 4 vCPUs (Intel Xeon).", "Our DFT code, r²SCAN single point with electric field gradients on a coarser k-mesh as a check (9 atoms, 1,600 k-points): 58 s on 4 vCPUs (Intel Xeon).", "Our DFT code, r²SCAN single point (9 atoms, 832 k-points): 62 s on 4 vCPUs (Intel Xeon).", "Together these used 18 vCPU-minutes."]}}